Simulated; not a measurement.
{"formula": "La3Ga5SnO14", "space_group": "P321", "property": "point defect", "of": {"defect": "F on O's site", "site": ["O", "2d", "1/3", "2/3", 0.8191]}, "method": {"name": "r²SCAN supercell at one k-point, searched from several starting structures in PBEsol, corrected for its size, and set against HSE06's band edges", "program": "VASP 6.6.1, with our DFT code for the band edges and the permittivity, and pydefect 0.10.1 for the correction"}, "notes": ["The remaining notes are on the crystal's structure and ground state.", "The gap in r²SCAN is typically 20 to 30% too narrow, by our tests."], "caution": "Some of these results are doubtful; see the notes after them.", "values": {"host_band_gap_eV": 5.18, "stable_charges": [1, -1], "transition_levels": [{"charges": "+1/-1", "above_valence_band_eV": 4.31, "below_conduction_band_eV": 0.87}], "formation_energy_with_fermi_level_at_valence_band_top_eV": {"+1": -2.7, "0": 2.22, "-1": 5.92}, "formation_energy_with_fermi_level_in_mid_gap_eV": -0.11, "growth_for_these_energies": {"favours_the_defect": "most", "chemical_potentials_from_elements_at_0_K_eV": {"F": -4.27, "O": -2.91}, "in_equilibrium_with": ["elemental Sn", "solid Ga₂O₃ from the Materials Project", "solid La₂Sn₂O₇ from the Materials Project", "solid LaOF from the Materials Project"]}}, "structure": {"cell": {"a": 8.281, "c": 5.167}, "sites": [["La", "3e", 0.4279, 0, 0], ["Ga", "2d", "1/3", "2/3", 0.4697], ["Ga", "3f", 0.7558, 0, 0.5], ["Sn", "1a", 0, 0, 0], ["O", "2d", "1/3", "2/3", 0.8191], ["O", "6g", 0.0828, 0.2266, 0.7585], ["O", "6g", 0.147, 0.6886, 0.3049]], "relaxed_in": "r²SCAN", "starting_structure": "a measured one from the Crystallography Open Database"}, "ground_state": {"method": "r²SCAN", "program": "our DFT code", "energy_above_hull_meV_per_atom": 0, "magnetic_order": "none"}, "notes_on_the_results": {"notes": ["By its imaginary polar vibration the perfect crystal would distort at 0 K, and these numbers are for the undistorted form.", "Charges from +1 to −1 were calculated, in a supercell of 69 atoms whose images lie 9.8 Å apart. There, at one mean-value k-point, away from Γ, VASP relaxed 13 defect structures with PBEsol, and then, with r²SCAN, the best at each charge that the defect held. A relaxation stops, often at its first step in the second functional, once it is predicted to gain under 4 meV more in the first or 8 meV in the second, and that gain is counted. One that runs out of steps may have up to 50 meV left. The size correction (after Kumagai and Oba) uses a static permittivity taken as 19 to 112 by axis. In our DFT code's perturbation theory with r²SCAN a polar vibration is imaginary, at 20i cm⁻¹, so the crystal has no static permittivity of its own, and that vibration is taken as real and very soft. Of three sites it is on the one that is lowest at a charge of +1, by 0.22 and 0.34 eV in PBEsol. Its other charges were started only there, and on another site its levels may differ.", "Aligned by the mean electrostatic potential, HSE06's valence-band top lies 0.77 eV below r²SCAN's, and its conduction-band bottom 0.30 eV above r²SCAN's, whose gap is 4.11 eV with the supercell's settings. These values leave out spin–orbit coupling, which hardly changes the ground state's gap. Unless it is said below, a deep level stays put while those edges move, so its depth changes by that edge's shift.", "The level (+1/−1) takes more than one electron at once (negative U), and there the charge 0 lies 0.61 eV higher.", "At a charge of +1, it has 1 Ga at 1.90 Å and 3 La at 2.79 Å, where O had 1 Ga at 1.81 Å and 3 La at 2.64 Å. At a charge of −1, it has 2 La at 2.32 to 2.35 Å, 3 O at 2.54 to 2.74 Å and 1 Ga at 2.60 Å, where O had 1 Ga at 1.81 Å and 3 La at 2.64 Å (of which 1 La is now 3.81 Å away and 1 Ga is now 3.09 Å away), and lies 1.7 Å off the site, and one O atom has moved 1.2 Å away from the defect's site.", "F₂ and O₂ are taken as no richer than at 1000 K and 1 bar, and all else is at 0 K. With the Fermi level less than 2.70 eV above the valence-band top its energy is below zero, so it would form until it had pushed the Fermi level back.", "Only the nearest neighbours are listed, so longer bonds may be left out. HSE06 often makes so wide a gap too narrow, by a few tenths of an eV or, in the widest, by over 2 eV, so levels may lie further from one edge or both than is given, and one just inside the true gap may be missed. The edges' error also passes into the formation energies of charged states, and of those with a shallow or localised carrier."], "on_the_method": {"known_error": "Twenty donors' levels were 0.15 eV from measured ones on average, but the seven deeper than 0.1 eV were 0.4 off and the worst 1.4; formation energies were 0.5 eV off for Schottky and Frenkel pairs, nearly all in halides, and a like calculation of neutral oxygen vacancies was 0.8 eV off."}}, "run_times": {"this_property": ["Our DFT code, r²SCAN single point (23 atoms, 36 k-points): 14 s on 4 vCPUs (AMD EPYC).", "Our DFT code, HSE06 single point with band energies (23 atoms, 36 k-points, bands at 1 k-point): 1.8 min on 16 vCPUs (AMD EPYC).", "Our DFT code, r²SCAN single point with band energies (23 atoms, 72 k-points, bands at 4 k-points): 20 s on 4 vCPUs (AMD EPYC).", "Our DFT code, r²SCAN DFPT Γ-point phonons, permittivity and Born charges with their ground state (23 atoms, 36 k-points, further k-points of its own for the field's response): 80 s on 16 vCPUs (AMD EPYC).", "pydefect, finite-size charge corrections, 13 runs: 2 to 4 s each on 4 vCPUs, summing to 33 s.", "Its runs, timed or not, include those on the perfect crystal, and any on an element, but not those behind its hull of competing phases."]}}